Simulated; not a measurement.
{"formula": "BaCaSe2", "space_group": "R-3m", "property": "electric field gradients and quadrupole couplings", "method": {"name": "r²SCAN+rVV10", "program": "dft", "known_error": "In our tests on 74 crystals, 83 quadrupole couplings of various elements lay typically 10% from the measured ones, and within 25% four times in five, though small ones can be far off."}, "notes": ["The gradients are for atoms at rest. Vzz is the tensor's principal value of largest size. A coupling is the size of eQVzz/h, for the isotope's tabulated quadrupole moment Q (Stone, IAEA, INDC(NDS)-0833, 2021).", "The remaining notes are on the crystal's structure and ground state.", "The gap in r²SCAN+rVV10 is typically 20 to 30% too narrow, by our tests."], "values": {"sites": {"Ba": {"Vzz_1e21_V_per_m2": -3.89, "asymmetry": 0.0, "Vzz_axis": "along c", "isotope": "137Ba", "quadrupole_coupling_size_MHz": 22.2, "highest_NQR_line_MHz": 11.1}, "Ca": {"Vzz_1e21_V_per_m2": 0.57, "asymmetry": 0.0, "isotope": "43Ca", "quadrupole_coupling_size_MHz": 0.562, "highest_NQR_line_MHz": 0.121}, "Se": {"Vzz_1e21_V_per_m2": -0.63, "asymmetry": 0.0}}}, "structure": {"cell": {"a": 4.416, "c": 21.794}, "sites": [["Ba", "3a", 0, 0, 0], ["Ca", "3b", 0, 0, 0.5], ["Se", "6c", 0, 0, 0.241]], "relaxed_in": "r²SCAN+rVV10", "starting_structure": "a calculated one from the Alexandria database"}, "ground_state": {"method": "r²SCAN+rVV10", "program": "dft", "energy_above_hull_meV_per_atom": 40, "magnetic_order": "none"}, "run_times": {"this_property": ["r²SCAN+rVV10 single point with electric field gradients (4 atoms, 338 k-points): 10 s on 4 vCPUs (AMD EPYC)."]}}